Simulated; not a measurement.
{"formula": "Sc3Ni", "space_group": "Pnma", "property": "magnetic ground state among collinear orders", "method": {"name": "r²SCAN", "program": "dft", "known_error": "On metals of V to Ni other than oxides and halides in our tests, it told rightly whether a magnet has a net moment or is an antiferromagnet in 82 of 96, made strong magnets' net moments 14% too large on average, and gave moments to 13 of 22 that have no magnetic order. Its competing phases and elements may have used any of our builds. Put on one zero, their energies agreed within 0.13 meV per atom in nine of ten, but about one magnetic run in fifty ended in another state."}, "values": {"magnetic_order": "none", "kind_of_order_is_decided_in_this_method": true, "net_moment_μB_per_formula_unit": 0.0}, "structure": {"cell": {"a": 6.279, "b": 8.861, "c": 5.899}, "sites": [["Sc", "4c", 0.0326, 0.25, 0.122], ["Sc", "8d", 0.183, 0.0614, 0.6881], ["Ni", "4c", 0.4069, 0.25, 0.9626]], "relaxed_in": "r²SCAN", "starting_structure": "a calculated one from the Alexandria database"}, "ground_state": {"method": "r²SCAN", "program": "dft", "energy_above_hull_meV_per_atom": 0}, "notes_on_the_results": {"notes": ["No lower state came from starting with parallel or opposed spins."]}}